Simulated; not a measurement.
{"formula": "Ba3La4O9", "space_group": "R3", "property": "relaxed structure and formation energy", "method": {"name": "r²SCAN", "program": "dft", "known_error": "On oxides and halides in our tests, it missed measured formation enthalpies by 0.07 eV per atom and volumes by 1% on average. Its competing phases and elements may have used any of our builds. Put on one zero, their energies agreed within 0.13 meV per atom in nine of ten, but about one magnetic run in fifty ended in another state."}, "notes": ["A learned potential took the relaxation's first steps, and DFT finished it. No distortion of lower symmetry was looked for, except any that an order of spins or orbitals brings, so the crystal may be unstable against one.", "The hull is built from a list of measured and predicted phases of these elements, in the same method. Most of those were relaxed by a learned potential and then loosely by DFT, which in a few left the potential's cell as it was.", "A label such as Ba1 counts that element's sites, in the structure's order.", "The formation energy is relative to bcc Ba, double hcp La and O₂ molecules.", "Our list of phases has no other structure of this formula, so none was compared.", "The gap in r²SCAN is typically 20 to 30% too narrow, by our tests."], "values": {"formation_energy_eV_per_atom": -3.293, "energy_above_hull_meV_per_atom": 55, "cohesive_energy_eV_per_atom": 6.26, "band_gap_eV": 3.33, "gap_is_direct": true, "least_direct_gap_eV": 3.33, "density_g_per_cm3": 5.83, "volume_Å3_per_atom": 19.79, "magnetic_order": "none", "dimensions_of_bonding": 3, "is_polar": true, "nearest_neighbours_Å": {"La–O": 2.32, "Ba–O": 2.6}, "neighbours": {"Ba1 and Ba2": "6 O at 2.66 to 2.92 Å", "Ba3": "6 O (3 at 2.60 and 3 at 3.22 Å) [3 more O at 3.81 Å]", "La1 and La4": "6 O at 2.37 to 2.50 Å [LaO₆ octahedron, angles 80 to 97°]", "La2": "6 O (3 at 2.35 and 3 at 2.58 Å) [LaO₆ trigonal prism]", "La3": "6 O (3 at 2.32 and 3 at 2.72 Å) [LaO₆ trigonal prism]", "O1": "3 La (1 at 2.32, 1 at 2.50 and 1 at 2.58 Å) and 1 Ba at 2.66 Å", "O2": "2 La at 2.37 and 2.39 Å and 3 Ba (1 at 2.60, 1 at 2.91 and 1 at 2.92 Å)", "O3": "3 La (1 at 2.35, 1 at 2.43 and 1 at 2.72 Å) and 2 Ba at 2.68 and 3.22 Å"}, "shortest_distances_of_other_pairs_Å": {"La–La": 3.45, "Ba–La": 3.55}, "lowest_mixture_of_other_formulas": [{"formula": "BaLa2O4", "space_group": "Pnma", "share_of_atoms": 0.875, "formation_energy_eV_per_atom": -3.432, "structure_is_from": "the Materials Project"}, {"formula": "BaO", "space_group": "Fm-3m", "share_of_atoms": 0.125, "formation_energy_eV_per_atom": -2.759, "structure_is_from": "the Materials Project"}], "energy_above_that_mixture_meV_per_atom": 55}, "structure": {"cell": {"a": 6.364, "c": 27.08}, "sites": [["Ba", "3a", 0, 0, 0], ["Ba", "3a", 0, 0, 0.1722], ["Ba", "3a", 0, 0, 0.5729], ["La", "3a", 0, 0, 0.305], ["La", "3a", 0, 0, 0.4324], ["La", "3a", 0, 0, 0.7401], ["La", "3a", 0, 0, 0.8691], ["O", "9b", 0.0183, 0.6154, 0.0333], ["O", "9b", 0.0732, 0.3376, 0.92], ["O", "9b", 0.0776, 0.7357, 0.4791]], "relaxed_in": "r²SCAN", "before_relaxation": {"source": "a calculated one from the Alexandria database", "space_group": "R3", "cell": {"a": 6.404, "c": 27.212}, "sites": [["Ba", "3a", 0, 0, 0], ["Ba", "3a", 0, 0, 0.172], ["Ba", "3a", 0, 0, 0.5721], ["La", "3a", 0, 0, 0.3049], ["La", "3a", 0, 0, 0.4323], ["La", "3a", 0, 0, 0.7396], ["La", "3a", 0, 0, 0.8687], ["O", "9b", 0.0186, 0.6125, 0.0336], ["O", "9b", 0.0763, 0.3372, 0.9201], ["O", "9b", 0.0806, 0.7398, 0.4793]]}}, "notes_on_the_results": {"notes": ["Through its 6 O, Ba1 shares a face with 1 La, edges with 3 La, and corners with 6 Ba (Ba–O–Ba 108 to 156°) and 6 La. Through their 6 O, Ba2 and Ba3 each share a face with 1 La, edges with 3 Ba and 3 La, and corners with 3 Ba (Ba–O–Ba 108 to 156°) and 6 La. Through its 6 O, each La shares faces with 0 to 1 Ba and 1 La, edges with 0 to 6 Ba and 0 to 3 La, and corners with 0 to 9 Ba and 3 to 6 La (La–O–La 144 to 150°).", "The relaxed crystal is itself among the listed phases, one built by analogy.", "No moments survive from a start with parallel spins.", "The band gap is direct, at Γ."]}, "run_times": {"relaxation_and_ground_state": ["The learned potential PET-MAD, first guess at the structure, which DFT may not use (16 atoms): 15 s on 4 vCPUs (AMD EPYC).", "r²SCAN single point (16 atoms, 32 k-points, spin-polarised): 10 s on 4 vCPUs (Intel Xeon 6975P-C).", "r²SCAN single point (16 atoms, 196 k-points): 15 s on 16 vCPUs (Intel Xeon).", "r²SCAN relaxation (16 atoms, 32 k-points, 5 steps): 21 s on 4 vCPUs (Intel Xeon Platinum 8375C).", "r²SCAN single point with band energies, 2 runs (16 atoms, 32 k-points): 18 s (bands at 18 k-points) and 76 s (bands at 50 k-points) on 4 vCPUs (Intel Xeon).", "Together these used 13 vCPU-minutes."]}}